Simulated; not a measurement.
{"formula": "NbNiRu", "space_group": "Amm2", "property": "Mössbauer parameters", "of": {"nucleus": "99Ru"}, "method": {"name": "r²SCAN", "program": "dft", "known_error": "In our tests its isomer shifts missed 11 measured ones by 0.06 mm/s on average, of a range of 1.9."}, "notes": ["The parameters are for atoms at rest. Velocities are for the γ ray of 89.4 keV. The coupling is eQVzz, for the excited level's tabulated quadrupole moment Q of +231 mb (Stone, IAEA, INDC(NDS)-0833, 2021). A site's number counts its element's sites in the structure's order.", "The hyperfine field rests on the calculated magnetic order, leaves out its orbital and dipolar parts, which can be as large, and isn't given as a value. In our tests on two oxides, with parallel spins, it was 0.9 and 2.9 times the measured one.", "The isomer shift is against Ru metal, from the density at the nucleus by a straight line that is fitted to the measured shifts of 11 sites. Four of those are complex ions, which we calculated in salts of our own choice. We haven't compared this nucleus's calculated couplings with measured ones.", "The gradients are those of the magnetic state, whose order, uneven filling of the orbitals or slight distortion can give a site a gradient or an asymmetry that the structure's symmetry forbids."], "caution": "The crystal's structure or ground state is in some doubt; see the notes after the results.", "structure": {"cell": {"a": 3.789, "b": 3.731, "c": 11.765}, "sites": [["Nb", "2a", 0, 0, 0], ["Nb", "2a", 0, 0, 0.3096], ["Ni", "2b", 0.5, 0, 0.1519], ["Ni", "2b", 0.5, 0, 0.4889], ["Ru", "2a", 0, 0, 0.6493], ["Ru", "2b", 0.5, 0, 0.8185]], "relaxed_in": "r²SCAN", "starting_structure": "a calculated one from the Alexandria database"}, "values": {"sites": {"Ru1": {"isomer_shift_mm_per_s": 0.03, "quadrupole_coupling_mm_per_s": -0.3, "Vzz_1e21_V_per_m2": -3.86, "asymmetry": 0.09, "Vzz_axis": "along a", "contact_hyperfine_field_T": null}, "Ru2": {"isomer_shift_mm_per_s": 0.0, "quadrupole_coupling_mm_per_s": 0.24, "Vzz_1e21_V_per_m2": 3.13, "asymmetry": 0.44, "Vzz_axis": "along b", "contact_hyperfine_field_T": null}}, "mean_isomer_shift_mm_per_s": 0.02}, "ground_state": {"method": "r²SCAN", "program": "dft", "energy_above_hull_meV_per_atom": 51, "magnetic_order": "ferromagnetic", "kind_of_order_is_decided_in_this_method": false}, "notes_on_the_results": {"notes": ["At Ru1 the calculation gives a contact hyperfine field of −2.3 T, counted as positive along the crystal's net spin moment.", "At Ru2, a coarser mesh of k-points changes the quadrupole coupling by 0.01 mm/s.", "At Ru2 the calculation gives a contact hyperfine field of −1.0 T, counted as positive along the crystal's net spin moment.", "By Löwdin's projections, Ru1's d orbitals hold 7.39 electrons, and dxy + dx²−y² − (dxz + dyz)/2 − dz² is +0.01, with z along the axis of Vzz; Ru2's d orbitals hold 7.36 electrons, and dxy + dx²−y² − (dxz + dyz)/2 − dz² is −0.06, with z along the axis of Vzz. These counts move charge from anions to cations, so they compare only between sites with like neighbours, and to about 0.03 electron. A positive imbalance makes Vzz more positive, but uneven p orbitals, which aren't counted, often outweigh it.", "The remaining notes are on the crystal's structure and ground state.", "The magnetic order is undecided, since the lowest states are too close to rank with confidence. DFT often gives a metal weak moments that the real one lacks, so this one's may not be real."]}, "run_times": {"this_property": ["r²SCAN single point with electric field gradients, 2 runs (6 atoms, spin-polarised): 2.0 min (2,304 k-points) and 3.2 min (4,800 k-points) on 16 vCPUs (AMD EPYC).", "r²SCAN single point (6 atoms, 1,080 k-points, spin-polarised): 4.2 min on 4 vCPUs (AMD EPYC).", "Together these used 1.7 vCPU-hours."]}}